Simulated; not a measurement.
{"formula": "Cs2ZnOs(CN)6", "space_group": "Fm-3m", "property": "lattice thermal conductivity", "of": {"temperature_K": 300}, "method": {"name": "harmonic phonons by finite displacements in r²SCAN", "program": "Our DFT code for the forces and phonopy 4.13 for the interpolation, with our own scripts for the force constants and sums", "known_error": "In our tests of r²SCAN, 11 of 136 crystals with a measured structure had an imaginary mode, and in 7 crystals whose lowest mode was at 20i to 73i cm⁻¹, VASP's lay within 9 cm⁻¹ of it."}, "notes": ["Wavevectors q are in the reciprocal axes of the conventional cell.", "The values leave out spin–orbit coupling.", "The remaining notes are on the crystal's structure and ground state.", "The gap in r²SCAN is typically 20 to 30% too narrow, by our tests.", "With spin–orbit coupling a gap in r²SCAN is usually too narrow, so it needn't be nearer the real one than the gap without."], "structure": {"cell": {"a": 10.614}, "sites": [["Cs", "8c", 0.25, 0.25, 0.25], ["Zn", "4a", 0, 0, 0], ["Os", "4b", 0.5, 0.5, 0.5], ["C", "24e", 0.31, 0, 0], ["N", "24e", 0.2, 0, 0]], "relaxed_in": "r²SCAN", "starting_structure": "a calculated one from the Materials Cloud three-dimensional crystals database, as copied in the data set Massive Atomic Diversity"}, "values": {"conductivity_W_per_m_K": null}, "ground_state": {"method": "r²SCAN", "program": "our DFT code", "energy_above_hull_meV_per_atom": 0, "magnetic_order": "none"}, "notes_on_the_results": {"notes": ["No conductivity was calculated, since the Boltzmann equation needs every phonon to be real.", "There are imaginary modes at 3 of the 6 wavevectors that were calculated. The lowest calculated mode is 38i cm⁻¹ at q = (1/2, 0, 0). It has 76% of its kinetic energy on N and 24% on C, and moves the atoms mostly across the wavevector. N moves furthest. So the crystal would distort at 0 K, unless zero-point motion prevents it. Heat can make such a structure stable, which harmonic phonons can't show."]}, "run_times": {"this_property": ["Our DFT code, r²SCAN single point, 7 runs (16 atoms, 4×4×4 k-mesh): 11 to 32 s each on 4 vCPUs (AMD EPYC), summing to 3.0 min.", "Our DFT code, r²SCAN single point, 30 runs: from 18 s (32 atoms, 32 k-points) to 58 s (64 atoms, 16 k-points) on 16 vCPUs (AMD EPYC), summing to 17 min.", "Our DFT code, r²SCAN DFPT permittivity and Born charges with their ground state (16 atoms, 3×3×3 k-mesh, further k-points of its own for the field's response): 26 s on 4 vCPUs (AMD EPYC).", "phonopy, phonon spectrum and thermal properties from given force constants (16 atoms): 4 s on 4 vCPUs (AMD EPYC).", "phonopy, phonon density of states from given force constants (16 atoms): 4 s on 4 vCPUs (AMD EPYC).", "Together these used 4.9 vCPU-hours."]}}